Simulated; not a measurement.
{"formula": "Mg2Si5N8", "space_group": "Cc", "property": "effective masses", "method": {"name": "r²SCAN without spin–orbit coupling or phonons, as the bare bands' conductivity masses, averaged over each edge's carriers at 300 K", "program": "The DFT code and BoltzTraP2 26.3.1", "known_error": "In our tests against HSE06 with spin–orbit coupling, r²SCAN's mean masses were 8% off for the electrons of 12 semiconductors and 13% off for the holes of nine, which were mostly too light."}, "notes": ["A carrier's mass is the harmonic mean over directions.", "The distance to the next band is the least at one k-point, among the states within 0.1 eV of the edge.", "Coordinates of k are in the reciprocal axes of the conventional cell.", "The remaining notes are on the crystal's structure and ground state.", "The gap in r²SCAN is typically 20 to 30% too narrow, by our tests."], "values": {"electron_mass_mₑ": 0.44, "electron_masses_by_direction_mₑ": {"along b": 0.43, "at 31° from c": 0.43, "at 31° from the normal to the bc plane": 0.48}, "electron_density_of_states_mass_mₑ": 0.43, "effective_density_of_conduction_states_at_300_K_per_cm3": 7.2e+18, "conduction_bottom_at": "Γ", "distance_to_the_next_conduction_band_eV": 1.06, "hole_mass_mₑ": 2.7, "hole_masses_by_direction_mₑ": {"along b": 1.7, "at 34° from the normal to the bc plane": 2.2, "at 34° from c": 12}, "hole_density_of_states_mass_mₑ": 5.1, "effective_density_of_valence_states_at_300_K_per_cm3": 2.9e+20, "valence_top_at": "near k = (0.14, 0, 0.33)", "distance_to_the_next_valence_band_eV": 0.0}, "structure": {"cell": {"a": 14.105, "b": 5.356, "c": 9.543, "beta": 110.98}, "sites": [["Mg", "4a", 0, 0.2367, 0], ["Mg", "4a", 0.0514, 0.2596, 0.629], ["Si", "4a", 0.0289, 0.225, 0.3183], ["Si", "4a", 0.2193, 0.0046, 0.0172], ["Si", "4a", 0.2253, 0.312, 0.2711], ["Si", "4a", 0.332, 0.1855, 0.8231], ["Si", "4a", 0.3348, 0.4938, 0.5813], ["N", "4a", 0.0937, 0.0456, 0.4749], ["N", "4a", 0.1007, 0.3964, 0.2336], ["N", "4a", 0.2462, 0.0152, 0.355], ["N", "4a", 0.2585, 0.2783, 0.1142], ["N", "4a", 0.2899, 0.2256, 0.632], ["N", "4a", 0.3166, 0.4858, 0.8912], ["N", "4a", 0.4562, 0.0886, 0.8958], ["N", "4a", 0.4629, 0.482, 0.6742]], "relaxed_in": "r²SCAN", "starting_structure": "a calculated one from the Open Quantum Materials Database"}, "ground_state": {"method": "r²SCAN", "program": "dft", "energy_above_hull_meV_per_atom": 56, "magnetic_order": "none"}, "run_times": {"this_property": ["r²SCAN single point with band energies, 5 runs (30 atoms, 30 k-points): from 21 s (bands at 58 k-points) to 82 s (bands at 320 k-points) on 16 vCPUs (AMD EPYC), summing to 5.0 min.", "r²SCAN single point with band energies (30 atoms, 30 k-points, bands at 1 k-point): 19 s on 4 vCPUs (AMD EPYC).", "BoltzTraP2, band interpolation and Boltzmann transport (30 atoms, 4 bands, 562 irreducible k-points): 5 s on 4 vCPUs (AMD EPYC).", "Together these used 81 vCPU-minutes."]}}